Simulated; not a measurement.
{"formula": "La4Bi2O9", "space_group": "P1", "property": "point defect", "of": {"defect": "La on Bi's site", "site": ["Bi", "1a", 0.4609, 0.8434, 0.7441]}, "method": {"name": "r²SCAN supercell at one k-point, searched from several starting structures in PBEsol, corrected for its size, and set against HSE06's band edges", "program": "VASP 6.6.1, with our DFT code for the band edges and the permittivity, and pydefect 0.10.1 for the correction"}, "notes": ["The band edges are HSE06's, by our DFT code, 3.6 eV apart. Aligned by the mean electrostatic potential, HSE06's valence-band top lies 0.43 eV below r²SCAN's, and its conduction-band bottom 0.29 eV above r²SCAN's, whose gap is 2.89 eV with the supercell's settings. These values leave out spin–orbit coupling, which narrows the ground state's gap by 0.13 eV. Unless it is said below, a deep level stays put while those edges move, so its depth changes by that edge's shift.", "An electron that might trap itself beside it wasn't sought. This La has its usual valence at a charge of 0, so at −2 the last electrons may be trapped on the host's atoms beside it. Only the nearest neighbours are listed, so longer bonds may be left out.", "The remaining notes are on the crystal's structure and ground state.", "With spin–orbit coupling a gap in r²SCAN is usually too narrow, so it needn't be nearer the real one than the gap without."], "caution": "Some of these results are doubtful; see the notes after them.", "structure": {"cell": {"a": 5.815, "b": 5.842, "c": 9.325, "alpha": 108.78, "beta": 93.94, "gamma": 92.45}, "sites": [["La", "1a", 0, 0, 0], ["La", "1a", 0.0092, 0.3597, 0.723], ["La", "1a", 0.0465, 0.6783, 0.3611], ["La", "1a", 0.5638, 0.4941, 0.0176], ["Bi", "1a", 0.4609, 0.8434, 0.7441], ["Bi", "1a", 0.6219, 0.0811, 0.3179], ["O", "1a", 0.1668, 0.598, 0.5796], ["O", "1a", 0.2702, 0.1703, 0.8591], ["O", "1a", 0.2928, 0.7077, 0.9003], ["O", "1a", 0.3832, 0.7468, 0.2599], ["O", "1a", 0.7608, 0.6578, 0.844], ["O", "1a", 0.7666, 0.1747, 0.8648], ["O", "1a", 0.8241, 0.8332, 0.1748], ["O", "1a", 0.837, 0.3302, 0.2028], ["O", "1a", 0.8519, 0.0498, 0.4926]], "relaxed_in": "r²SCAN", "starting_structure": "a calculated one from the Materials Project"}, "values": {"stable_charges": null, "transition_levels": null, "formation_energy_with_fermi_level_at_valence_band_top_eV": null, "formation_energy_with_fermi_level_in_mid_gap_eV": null}, "ground_state": {"method": "r²SCAN", "program": "our DFT code", "energy_above_hull_meV_per_atom": 96, "magnetic_order": "none"}, "notes_on_the_results": {"notes": ["Charges from +2 to −2 were calculated, in a supercell of 60 atoms whose images lie 10.6 Å apart. There, at one mean-value k-point, away from Γ, VASP relaxed 19 defect structures with PBEsol, and then, with r²SCAN, the best at each charge that the defect held. A relaxation stops, often at its first step in the second functional, once it is predicted to gain under 4 meV more in the first or 8 meV in the second, and that gain is counted. One that runs out of steps may have up to 50 meV left. The size correction (after Kumagai and Oba) uses a static permittivity of 11 to 25 by axis. Of two sites it is on the one that is lowest at a charge of 0, by 0.65 eV in PBEsol. Its other charges were started only there, and on another site its levels may differ.", "The defect's levels aren't settled, since at a charge of −2 the whole cell rearranged. Started from the same rearrangement, the perfect supercell gains nothing that matters in PBEsol, so the rearrangement is the defect's own, and reaches too far for this cell.", "The study goes on without counting those runs of the defect, so none of the numbers below is settled. As the Fermi level rises through the gap, the defect's charge goes from +1 to 0, then −2. (+1/0) lies 0.81 eV above the valence-band top and 2.80 eV below the conduction-band bottom: its hole traps itself on and around one O (one with 1 Bi and 2 La neighbours). That comes from the closed shell's own orbital, counted from the band edge, which avoids the self-interaction that spreads such a carrier. This level moves with that edge, so HSE06's shift is no part of its depth. In our tests a carrier that spreads this far over its neighbours came out 0.2 to 0.3 eV too deep in a cell of the usual size. This study doesn't try the perfect crystal, which may trap a hole as deeply by itself. (0/−2) lies 2.78 eV above the valence-band top and 0.83 eV below the conduction-band bottom. It takes more than one electron at once (negative U), and there the charge −1 lies 0.65 eV higher.", "At a charge of 0, it has 5 O at 2.33 to 2.43 Å, where Bi had 5 O at 2.14 to 2.49 Å. At a charge of −2, it has 5 O at 2.30 to 2.42 Å, where Bi had 5 O at 2.14 to 2.49 Å, and one O atom has moved 2.1 Å off its site. At a charge of +1 the defect has the trapped hole. 29% of its orbital is on one O, with 23% on one Bi and 31% in all on three more O, up to 4.4 Å away. The first O's 2 bonds to La, of 2.31 to 2.42 Å, lengthen by between 0.10 and 0.16 Å, and its bond to Bi, of 2.32 Å, shortens by 0.10 Å. The O moves 0.24 Å relative to those neighbours.", "Formation energy, not settled: −0.04 eV with the Fermi level in mid-gap (−0.85 eV at the valence-band top and −1.69 eV at the conduction-band bottom), under the conditions of growth that favour the defect most, with chemical potentials, counted from the elements at 0 K, of −5.73 eV for La and 0.00 eV for Bi, in equilibrium with solid La₂O₃ from the Materials Project and solid La₃Bi₅O₁₂ (structure by analogy). Where the energy is below zero, the defect would form until it had moved the Fermi level. These energies put the crystal 96 meV per atom above its competing phases of other formulas, so it is taken as level with them, which narrows the chemical potentials' range or fixes them.", "At a charge of +1 the defect can capture an electron from the conduction-band bottom, which frees 2.80 eV. Its luminescence isn't settled, since its levels aren't, so these numbers are only for information. The atoms then move, by 3.5 amu^½ Å in mass-weighted distance, and give 0.93 eV to phonons, so the emission peaks at 1.87 eV. Of that relaxation, 0.27 eV is the correction for the cell's size, mostly for the ions' polarisation beyond it. The motion and its forces are only those within the cell. By the forces that set off that motion, the phonons' mean energy is 56 meV, and so the Huang–Rhys factor is 17. That makes the band 0.54 eV wide at half its height in the cold, and 0.60 eV at 300 K. The two states' parabolas cross 0.94 eV up, which is the classical barrier to capture without light. Any error in HSE06's gap passes into these energies.", "At a charge of −2 at least one starting structure didn't settle, or rearranged the whole cell, and is left out. Where La has a partly filled d or f shell, its levels are less sure, since r²SCAN misplaces such a shell. Much of the conduction-band bottom lies on La, whose 4f levels r²SCAN misplaces, so the defect's levels are less sure than usual.", "These further numbers aren't settled. A state at a charge of +2 isn't counted, since this method can't put a further, loosely held hole on the same footing as the trapped first one. Another state at a charge of −2 isn't counted, since the whole cell rearranged. If they are counted, then by r²SCAN's own states, at +2, +1, 0, −1 and −2, without the trapped one, (+2/0) lies 0.73 eV above the valence-band top, and (0/−2) lies 1.03 eV below the conduction-band bottom.", "The remaining notes are on the crystal's structure and ground state.", "The crystal's relaxation moved far from the starting structure.", "Without spin–orbit coupling, a wide gap in r²SCAN of an oxide of Bi is typically within about 10% of the measured edge of absorption."], "on_the_method": {"known_error": "This sort of defect wasn't checked systematically, but donors' levels deeper than 0.1 eV were 0.4 eV from measured ones on average, and anion vacancies' 0.6 eV; formation energies were 0.5 eV off for Schottky and Frenkel pairs, nearly all in halides, and a like calculation of neutral oxygen vacancies was 0.8 eV off."}}, "run_times": {"this_property": ["Our DFT code, r²SCAN single point (15 atoms, 36 k-points): 20 s on 4 vCPUs (Intel Xeon 6975P-C).", "Our DFT code, HSE06 single point with band energies (15 atoms, 36 k-points, bands at 3 k-points): 2.9 min on 16 vCPUs (AMD EPYC).", "Our DFT code, r²SCAN single point with band energies (15 atoms, 75 k-points, bands at 4 k-points): 68 s on 4 vCPUs (Intel Xeon Platinum 8124M).", "Our DFT code, r²SCAN DFPT Γ-point phonons, permittivity and Born charges with their ground state (15 atoms, 36 k-points, further k-points of its own for the field's response): 65 s on 16 vCPUs (AMD EPYC).", "pydefect, finite-size charge corrections, 25 runs: 2 to 5 s each on 4 vCPUs (AMD EPYC), summing to 70 s.", "Its runs, timed or not, include those on the perfect crystal, and any on an element, but not those behind its hull of competing phases."]}}